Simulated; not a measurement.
{"formula": "LuTaO4", "space_group": "P2_1/c", "property": "electric field gradients and quadrupole couplings", "method": {"name": "r²SCAN", "program": "dft", "known_error": "In our tests on 74 crystals, 83 quadrupole couplings of various elements lay typically 10% from the measured ones, and within 25% four times in five, though small ones can be far off."}, "notes": ["The gradients are for atoms at rest. Vzz is the tensor's principal value of largest size. A coupling is the size of eQVzz/h, for the isotope's tabulated quadrupole moment Q (Stone, IAEA, INDC(NDS)-0833, 2021). A site's number counts its element's sites in the structure's order.", "Spin–orbit coupling is left out, which can move the gradients at and beside Lu and Ta. In our tests it moved some heavy elements' by next to nothing, and Bi's in Bi₂Se₃ by over half.", "The remaining notes are on the crystal's structure and ground state.", "In a wide-gap oxide of Ti, V, Nb, Ta, Mo or W, the gap in r²SCAN is typically 0 to 15% below the measured edge of absorption, by our tests.", "With spin–orbit coupling a gap in r²SCAN is usually too narrow, so it needn't be nearer the real one than the gap without."], "caution": "Some of these results are doubtful; see the notes after them.", "values": {"sites": {"Lu": {"Vzz_1e21_V_per_m2": 13.1, "asymmetry": 0.86, "isotope": "175Lu", "quadrupole_coupling_size_MHz": 1102, "highest_NQR_line_MHz": 217}, "Ta": {"Vzz_1e21_V_per_m2": 11.1, "asymmetry": 0.94, "isotope": "181Ta", "quadrupole_coupling_size_MHz": 853, "highest_NQR_line_MHz": 165}, "O1": {"Vzz_1e21_V_per_m2": -2.14, "asymmetry": 0.5, "Vzz_axis": "at 88° to its shortest bond (to Ta)", "isotope": "17O", "quadrupole_coupling_size_MHz": 1.33, "highest_NQR_line_MHz": 0.381}, "O2": {"Vzz_1e21_V_per_m2": 1.23, "asymmetry": 0.56, "Vzz_axis": "at 47° to its shortest bond (to Ta)", "isotope": "17O", "quadrupole_coupling_size_MHz": 0.764, "highest_NQR_line_MHz": 0.217}, "O3": {"Vzz_1e21_V_per_m2": 1.98, "asymmetry": 0.93, "Vzz_axis": "towards a neighbouring Ta", "isotope": "17O", "quadrupole_coupling_size_MHz": 1.23, "highest_NQR_line_MHz": 0.329}, "O4": {"Vzz_1e21_V_per_m2": 2.01, "asymmetry": 0.56, "Vzz_axis": "at 36° to its shortest bond (to Ta)", "isotope": "17O", "quadrupole_coupling_size_MHz": 1.24, "highest_NQR_line_MHz": 0.354}}}, "structure": {"cell": {"a": 7.481, "b": 5.239, "c": 7.486, "beta": 98.03}, "sites": [["Lu", "4e", 0.1474, 0.2227, 0.383], ["Ta", "4e", 0.3355, 0.731, 0.1816], ["O", "4e", 0.1066, 0.5199, 0.1744], ["O", "4e", 0.18, 0.0129, 0.1135], ["O", "4e", 0.3293, 0.619, 0.9339], ["O", "4e", 0.4306, 0.0991, 0.8107]], "relaxed_in": "r²SCAN", "starting_structure": "a guess, made by putting other elements into another crystal's structure, and relaxing or resizing it with learned potentials"}, "ground_state": {"method": "r²SCAN", "program": "dft", "energy_above_hull_meV_per_atom": 20, "magnetic_order": "none"}, "notes_on_the_results": {"notes": ["By Löwdin's projections, O1's p orbital along the axis of Vzz holds 1.69 electrons, and the two across it 1.66 each on average; O3's p orbital along the axis of Vzz holds 1.63 electrons, and the two across it 1.68 each on average; O4's p orbital along the axis of Vzz holds 1.62 electrons, and the two across it 1.68 each on average. These counts move charge from anions to cations, so they compare only between sites with like neighbours, and to about 0.03 electron. In our tests an imbalance of under 0.2 electron followed the gradient poorly.", "Where the asymmetry is near 1, Vzz's sign and axis say little.", "The remaining notes are on the crystal's structure and ground state.", "The crystal lies 20 meV per atom above another structure of this formula, one from the Materials Project in space group P2/c."]}, "run_times": {"this_property": ["r²SCAN single point with electric field gradients (24 atoms, 128 k-points): 13 s on 16 vCPUs (AMD EPYC).", "r²SCAN single point (24 atoms, 128 k-points): 23 s on 16 vCPUs (AMD EPYC).", "Together these used 9.6 vCPU-minutes."]}}